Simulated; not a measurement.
{"formula": "LaAgZnAs2", "space_group": "P3m1", "property": "band gap under pressure", "method": {"name": "r²SCAN, from cells of slightly less and more volume with the shape and atoms relaxed, at 0 K", "program": "dft", "known_error": "In our tests of r²SCAN on nine mostly stiff crystals without moments, the gap's dE/d ln V was on average 1.0 eV from the measured one and its dE/dP 7 meV per GPa, though a soft crystal's error per GPa can be many times that."}, "values": {"gap_slope_with_pressure_meV_per_GPa": 31.9, "gap_slope_with_log_volume_eV": -2.36, "least_direct_gap_slope_with_log_volume_eV": -2.36, "hydrostatic_bulk_modulus_GPa": 74.0}, "structure": {"cell": {"a": 4.334, "c": 7.013}, "sites": [["La", "1a", 0, 0, 0], ["Ag", "1b", "1/3", "2/3", 0.3516], ["Zn", "1c", "2/3", "1/3", 0.6082], ["As", "1b", "1/3", "2/3", 0.7359], ["As", "1c", "2/3", "1/3", 0.2401]], "relaxed_in": "r²SCAN", "starting_structure": "a calculated one from the Materials Project"}, "ground_state": {"method": "r²SCAN", "program": "dft", "energy_above_hull_meV_per_atom": 23, "band_gap_eV": 0.56, "magnetic_order": "none"}, "notes_on_the_results": {"notes": ["With 2% less and more volume (steps of 0.02 in ln V), and the shape and atoms relaxed, the pressure changes by +1.55 and −1.41 GPa, which is a bulk modulus of 74.0 GPa. Each 1% of volume changes a by 0.34% and c by 0.33%.", "The r²SCAN gap changes by +46 meV when squeezed and by −48 meV when stretched, so dE/d ln V is −2.36 eV and dE/dP is 31.9 meV per GPa.", "The gap stays direct, so the least direct gap has nearly the same slope.", "The remaining notes are on the crystal's structure and ground state.", "At its size, the gap in r²SCAN is typically 20 to 40% too narrow, by our tests, and can be under half the real one."]}, "run_times": {"this_property": ["r²SCAN relaxation in a fixed cell, 5 runs (5 atoms, 450 k-points): from 17 s (1 step) to 30 s (4 steps) on 4 vCPUs (AMD EPYC), summing to 1.9 min.", "r²SCAN single point with band energies, 3 runs (5 atoms, bands at 46 k-points): from 10 s (240 k-points) to 11 s (243 k-points) on 4 vCPUs (AMD EPYC), summing to 31 s.", "Together these used 9.6 vCPU-minutes."]}}